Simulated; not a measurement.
{"formula": "RaSnS2", "space_group": "P2_1/c", "property": "relaxed structure and formation energy", "method": {"name": "r²SCAN+rVV10", "program": "dft", "known_error": "On compounds with a large volume per atom in our tests, it missed measured formation enthalpies by 0.06 eV per atom and volumes by 1.7% on average."}, "notes": ["A learned potential took the relaxation's first steps, and DFT finished it. No distortion of lower symmetry was looked for, except any that an order of spins or orbitals brings, so the crystal may be unstable against one.", "The values with spin–orbit coupling rest on a further run, with no atom moved. All the others leave it out.", "The hull is built from a list of measured and predicted phases of these elements, in the same method. Most of those were relaxed by a learned potential and then loosely by DFT, which in a few left the potential's cell as it was.", "A label such as S1 counts that element's sites, in the structure's order.", "The formation energy is relative to bcc Ra, grey Sn and orthorhombic S₈.", "Our list of phases has no other structure of this formula, so none was compared.", "Nearly all the compounds of Ra from which the hull is built are copies of like elements' compounds, so a missing competing phase is likelier than usual.", "Radium has no stable isotope, so this crystal is radioactive.", "The gap in r²SCAN+rVV10 is typically 20 to 30% too narrow, by our tests."], "structure": {"cell": {"a": 6.184, "b": 12.432, "c": 6.422, "beta": 97.46}, "sites": [["Ra", "4e", 0.0659, 0.1185, 0.2585], ["Sn", "4e", 0.4506, 0.6335, 0.6975], ["S", "4e", 0.1404, 0.1252, 0.7662], ["S", "4e", 0.4159, 0.6655, 0.0927]], "relaxed_in": "r²SCAN+rVV10", "before_relaxation": {"source": "a guess, made by putting other elements into another crystal's structure, with its cell estimated from like compounds, by learned potentials and a fit to DFT's volumes", "space_group": "P2_1/c", "cell": {"a": 6.183, "b": 12.499, "c": 6.512, "beta": 97}, "sites": [["Ra", "4e", 0.0695, 0.1194, 0.2642], ["Sn", "4e", 0.4493, 0.6303, 0.6907], ["S", "4e", 0.1417, 0.1263, 0.7701], ["S", "4e", 0.4078, 0.6718, 0.0731]]}}, "values": {"formation_energy_eV_per_atom": -1.462, "energy_above_hull_meV_per_atom": 0, "cohesive_energy_eV_per_atom": 4.29, "band_gap_eV": 2.18, "gap_is_direct": false, "least_direct_gap_eV": 2.2, "density_g_per_cm3": 5.55, "volume_Å3_per_atom": 30.6, "magnetic_order": "none", "formation_energy_with_spin_orbit_eV_per_atom": -1.458, "band_gap_with_spin_orbit_eV": 2.15, "least_direct_gap_with_spin_orbit_eV": 2.18, "dimensions_of_bonding": 3, "is_polar": false, "nearest_neighbours_Å": {"Sn–S": 2.51, "Ra–S": 3.22}, "neighbours": {"Ra": "6 S at 3.22 to 3.30 Å", "Sn": "3 S (1 at 2.51, 1 at 2.59 and 1 at 2.61 Å) [SnS₃ trigonal pyramid]", "S1": "1 Sn at 2.51 Å and 4 Ra at 3.22 to 3.28 Å", "S2": "2 Sn at 2.59 and 2.61 Å (113° apart) and 2 Ra at 3.28 and 3.30 Å"}, "shortest_distances_of_other_pairs_Å": {"Ra–Sn": 3.98}, "lowest_mixture_of_other_formulas": [{"formula": "Ra7Sn3S13", "space_group": "Pnma", "share_of_atoms": 0.719, "formation_energy_eV_per_atom": -1.716, "structure_is_by_analogy": true}, {"formula": "RaSn2S3", "space_group": "P2_1/m", "share_of_atoms": 0.188, "formation_energy_eV_per_atom": -1.166, "structure_is_by_analogy": true}, {"formula": "Sn", "share_of_atoms": 0.094}], "energy_above_that_mixture_meV_per_atom": -11}, "notes_on_the_results": {"notes": ["Through its 6 S, Ra shares edges with 4 Ra and 2 Sn, and corners with 6 Ra (Ra–S–Ra 140 to 164°) and 4 Sn. Through its 3 S, Sn shares edges with 2 Ra, and corners with 4 Ra and 2 Sn (Sn–S–Sn 113°).", "The relaxed crystal is itself among the listed phases, one built by analogy with a form of BaSnS₂.", "No moments survive from a start with parallel spins.", "The band gap is indirect, from a point near k = (0.46, 0, −0.36) to the zone-boundary point k = (0.5, 0, 0). The least direct gap lies at the zone-boundary point k = (0.5, 0, 0). Here k is in the reciprocal axes of the conventional cell."]}, "run_times": {"relaxation_and_ground_state": ["The learned potential PET-MAD, first guess at the structure, which DFT may not use (16 atoms): 12 s on 4 vCPUs (AMD EPYC).", "r²SCAN+rVV10 single point, 2 runs (16 atoms): 51 s (12 k-points) and 3.0 min (18 k-points, spin-polarised) on 4 vCPUs (Intel Xeon).", "r²SCAN+rVV10 single point (16 atoms, 84 k-points): 34 s on 16 vCPUs (Intel Xeon).", "r²SCAN+rVV10 relaxation (16 atoms, 18 k-points, 6 steps): 45 s on 16 vCPUs (AMD EPYC).", "r²SCAN+rVV10 single point with band energies, 3 runs (16 atoms, 18 k-points): from 16 s (bands at 63 k-points) to 21 s (bands at 22 k-points) on 16 vCPUs, summing to 54 s.", "r²SCAN+rVV10+SOC single point with band energies (16 atoms, 12 k-points, bands at 13 k-points): 3.2 min on 16 vCPUs (Intel Xeon).", "Together these used 1.7 vCPU-hours."]}}